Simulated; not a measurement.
{"material": "amorphous B₆₂Si₃₈ oxide", "family": "silicate glasses and oxynitrides", "design": {"base": "B", "second": "Si", "second_percent": 38, "third": null, "third_percent": 0, "fourth": null, "fourth_percent": 0, "nitrogen": 0}, "nominal_atomic_percent": {"B": 23.05, "O": 62.83, "Si": 14.13}, "method": "One cell of this glass, which learned potentials quenched from the melt and DFT then relaxed. One cell's values scatter about the glass's. Springs kept the hot anions from pairing. So fast a quench leaves more disorder than a real glass has, and the composition may really crystallise or unmix. VASP then calculated the cells in r²SCAN+rVV10 at one k-point, without spin. A cell counts as relaxed if no force is over 0.15 eV/Å. A learned potential proposes how the ions follow a strain or a field, and directions in which it slides are pinned. That can leave one cell's modulus a fifth too high. The moduli are Voigt's averages, an upper bound. Neighbours are counted within 1.32 times the cation's usual distance to its three nearest anions, and their means are over the cations. The mean bond length averages each kind of bond's median. The formation energy is from the elements' crystals and molecules, whose runs had their own cutoff and k-meshes, with no correction. The electrons' responses are plain r²SCAN's. The spectrum is of independent electrons on a finer mesh, with the empty bands raised by HSE06's shift. Tauc's line is fitted where α is 30,000 to 200,000 per cm, and no gap is given where it ends well below the cells' lowest transitions. The index is at 633 nm, from ε∞ in a finite field, with that spectrum's dispersion.", "check_against_measurements": {"summary": "Against measurements on dense films and bulk glasses of oxides and oxynitrides, this method's mean error, and its root-mean-square error in a change, were: density 1% low and 5% (45 cases); Young's modulus 18% low and 21% (29 cases); index 1% high and 3% (34 cases); dielectric constant κ 3% low and 37% (76 cases); Tauc gap 13% low and 23% (31 cases, and 1 with no value). Over amorphous materials of all sorts, they were 1% high and 2% for 50 bond lengths, and 1% high and 13% for 53 coordination numbers. No formation energy or thermal conductivity was compared.", "properties": {"density": {"bar": "met", "least_change_taken_as_resolved": "12%"}, "Young's modulus": {"bar": "missed, with an error in a change of 21% (23% among films), against a bar of 11% and 64% for predicting no change", "least_change_taken_as_resolved": "26%"}, "refractive index": {"bar": "missed, with an error in a change of 4.1% among films, against a bar of 3.5% and 19% for predicting no change", "least_change_taken_as_resolved": "7%"}, "dielectric constant κ": {"bar": "missed, with an error in a change of 37% (45% among films), against a bar of 15% and 90% for predicting no change", "least_change_taken_as_resolved": "57%"}, "Tauc gap": {"bar": "missed, with an error in a change of 23%, against a bar of 9% and 39% for predicting no change", "least_change_taken_as_resolved": "26%"}, "mean bond length": {"bar": "missed, with an error in a change of 2.7% among films, against a bar of 2% and 22% for predicting no change", "least_change_taken_as_resolved": "4%"}, "mean coordination number": {"bar": "missed, with an error in a change of 13% (15% among films), against a bar of 10% and 69% for predicting no change", "least_change_taken_as_resolved": "17%"}}}, "atoms_in_the_cell": {"B": 24, "O": 64, "Si": 14}, "density_g_per_cm3": 2.087, "youngs_modulus_gpa": 34.798, "mean_coordination": 3.395, "mean_bond_length_angstrom": 1.477, "formation_energy_ev_per_atom": -2.687, "static_dielectric_constant": 3.711, "refractive_index": 1.482, "tauc_gap_ev": 7.946, "bulk_modulus_gpa": 21.965, "shear_modulus_gpa": 14.078, "electronic_dielectric_constant": 2.174, "hse06_gap_between_levels_at_gamma_ev": 6.702, "failures": [], "structure_from_the_learned_potential": {"cubic_cell_side_angstrom": 10.955, "positions_angstrom": {"B": [[9.265, 2.185, 6.774], [5.811, 8.16, 7.773], [3.831, 8.338, 6.488], [6.92, 0.223, 10.21], [8.05, 7.011, 7.466], [5.646, 10.471, 4.181], [10.624, 6.019, 1.149], [0.028, 8.999, 5.161], [9.095, 1.191, 0.073], [6.155, 1.533, 5.461], [3.347, 6.383, 3.174], [0.556, 9.012, 9.438], [3.485, 10.839, 9.616], [5.891, 6.848, 9.724], [0.326, 2.258, 10.628], [4.037, 8.921, 2.827], [7.447, 3.275, 4.151], [10.386, 7.037, 6.75], [3.438, 8.905, 0.408], [2.941, 3.803, 7.47], [3.673, 4.259, 2.198], [0.081, 0.397, 6.002], [2.004, 3.268, 1.054], [9.632, 5.029, 10.028]], "O": [[5.454, 0.815, 4.551], [6.749, 3.882, 0.379], [6.489, 3.093, 8.797], [3.275, 10.921, 8.268], [6.366, 0.431, 8.99], [7.294, 3.08, 2.837], [3.423, 9.626, 10.215], [9.103, 8.843, 3.3], [10.195, 1.478, 6.096], [2.86, 3.445, 10.939], [6.594, 7.347, 10.776], [3.465, 2.919, 8.371], [5.899, 5.518, 9.459], [2.901, 5.695, 4.288], [7.61, 5.807, 6.88], [2.97, 7.625, 0.366], [3.745, 4.315, 6.487], [0.758, 2.732, 0.89], [1.198, 1.991, 9.611], [10.239, 6.684, 2.281], [2.459, 3.624, 2.277], [8.789, 8.713, 0.3], [2.202, 5.925, 9.38], [3.551, 7.72, 3.249], [6.579, 10.058, 10.901], [0.649, 6.579, 7.333], [0.091, 9.116, 1.577], [1.215, 0.397, 6.775], [10.849, 10.382, 5.077], [5.079, 8.812, 6.823], [3.94, 9.425, 1.562], [1.631, 4.154, 7.56], [9.335, 7.159, 7.791], [3.66, 6.986, 6.426], [1.304, 9.204, 8.352], [7.265, 7.316, 4.358], [8.435, 4.693, 9.475], [2.809, 9.215, 6.272], [4.827, 3.536, 2.174], [7.785, 1.2, 10.643], [6.798, 8.533, 2.071], [9.542, 0.244, 0.955], [6.918, 9.957, 4.262], [1.003, 5.945, 0.826], [10.523, 8.372, 6.227], [0.581, 7.83, 10.124], [3.612, 1.06, 10.299], [10.745, 10.009, 9.988], [8.366, 1.573, 7.609], [0.544, 8.331, 4.054], [9.213, 3.552, 6.575], [5.184, 7.676, 8.887], [4.598, 9.722, 3.773], [9.645, 5.449, 0.385], [7.194, 2.397, 5.113], [5.858, 1.471, 6.767], [10.751, 4.901, 9.277], [7.161, 8.027, 7.666], [9.929, 2.092, 10.453], [6.558, 5.521, 2.536], [5.381, 5.545, 4.944], [7.834, 4.633, 4.61], [9.929, 6.023, 5.71], [3.739, 5.632, 2.108]], "Si": [[6.69, 5.862, 4.104], [1.02, 5.43, 8.345], [10.041, 9.737, 0.474], [7.537, 8.676, 3.501], [2.138, 10.181, 7.389], [1.752, 6.827, 10.637], [6.341, 4.035, 1.898], [6.809, 1.698, 8.063], [2.8, 2.357, 9.732], [7.191, 8.676, 0.51], [10.512, 8.194, 2.809], [8.785, 5.002, 6.086], [6.908, 4.294, 9.776], [3.871, 5.643, 5.582]]}}, "structure_relaxed_by_dft": {"cubic_cell_side_angstrom": 11.008, "positions_angstrom": {"B": [[9.294, 2.194, 6.809], [5.831, 8.188, 7.816], [3.85, 8.381, 6.524], [6.955, 0.224, 10.262], [8.088, 7.036, 7.506], [5.695, 10.517, 4.208], [10.698, 6.041, 1.146], [0.019, 9.038, 5.182], [9.144, 1.184, 0.07], [6.188, 1.548, 5.503], [3.378, 6.435, 3.197], [0.553, 9.039, 9.487], [3.491, 10.889, 9.658], [5.917, 6.887, 9.783], [0.328, 2.284, 10.68], [4.077, 8.966, 2.839], [7.475, 3.302, 4.174], [10.434, 7.07, 6.789], [3.465, 8.941, 0.402], [2.958, 3.83, 7.502], [3.7, 4.319, 2.19], [0.052, 0.383, 6.038], [2.017, 3.322, 1.036], [9.69, 5.045, 10.074]], "O": [[5.507, 0.803, 4.6], [6.801, 3.916, 0.388], [6.518, 3.113, 8.866], [3.259, 10.956, 8.312], [6.392, 0.449, 9.045], [7.315, 3.112, 2.859], [3.443, 9.679, 10.271], [9.144, 8.847, 3.313], [10.215, 1.458, 6.148], [2.88, 3.468, 10.968], [6.6, 7.403, 10.843], [3.471, 2.933, 8.402], [5.954, 5.555, 9.521], [2.936, 5.73, 4.306], [7.656, 5.823, 6.92], [2.987, 7.663, 0.346], [3.763, 4.359, 6.526], [0.759, 2.803, 0.874], [1.207, 1.998, 9.668], [10.321, 6.71, 2.282], [2.481, 3.691, 2.251], [8.821, 8.746, 0.306], [2.207, 5.951, 9.419], [3.59, 7.772, 3.284], [6.624, 10.106, 10.947], [0.639, 6.604, 7.38], [0.072, 9.148, 1.584], [1.179, 0.355, 6.823], [10.874, 10.42, 5.104], [5.098, 8.853, 6.871], [3.974, 9.448, 1.561], [1.646, 4.186, 7.597], [9.376, 7.195, 7.828], [3.699, 7.024, 6.438], [1.299, 9.231, 8.399], [7.28, 7.353, 4.378], [8.485, 4.712, 9.529], [2.817, 9.251, 6.318], [4.855, 3.592, 2.164], [7.835, 1.197, 10.688], [6.836, 8.592, 2.086], [9.586, 0.224, 0.947], [6.969, 9.995, 4.292], [1.026, 5.97, 0.816], [10.583, 8.401, 6.254], [0.588, 7.857, 10.178], [3.62, 1.068, 10.328], [10.787, 10.028, 10.042], [8.391, 1.609, 7.662], [0.538, 8.37, 4.071], [9.251, 3.563, 6.583], [5.207, 7.705, 8.933], [4.653, 9.779, 3.767], [9.716, 5.471, 0.379], [7.206, 2.439, 5.145], [5.892, 1.507, 6.812], [10.805, 4.908, 9.31], [7.181, 8.035, 7.705], [9.987, 2.09, 10.521], [6.603, 5.553, 2.554], [5.412, 5.561, 4.96], [7.869, 4.667, 4.636], [9.966, 6.051, 5.744], [3.769, 5.695, 2.121]], "Si": [[6.723, 5.89, 4.125], [1.021, 5.451, 8.386], [10.078, 9.765, 0.476], [7.574, 8.711, 3.521], [2.125, 10.21, 7.431], [1.768, 6.858, 10.679], [6.38, 4.07, 1.903], [6.833, 1.722, 8.118], [2.812, 2.371, 9.767], [7.219, 8.722, 0.52], [10.563, 8.22, 2.822], [8.823, 5.018, 6.108], [6.956, 4.321, 9.832], [3.901, 5.674, 5.606]]}}, "run_times": ["melt and quench on the learned potential PET-MAD-S 1.6 (with VASP's single points, to correct its pressure), 6 runs (97 to 102 atoms): 5,304 to 7,971 s each on 4 vCPUs (AMD EPYC, Intel Xeon).", "r²SCAN+rVV10 relaxation in VASP, 6 runs (97 to 102 atoms): 343 to 566 s each on 16 vCPUs (AMD EPYC, Intel Xeon).", "r²SCAN response to a field in VASP, 4 runs (97 to 102 atoms): 730 to 1,749 s each on 16 vCPUs (AMD EPYC, Intel Xeon).", "r²SCAN+rVV10 force constants in VASP, 4 runs (97 to 102 atoms): 485 to 731 s each on 16 vCPUs (AMD EPYC, Intel Xeon).", "r²SCAN+rVV10 elastic constants in VASP, 5 runs (97 to 102 atoms): 627 to 1,162 s each on 16 vCPUs (AMD EPYC, Intel Xeon).", "HSE06 levels in VASP, 4 runs (97 to 102 atoms): 75 to 159 s each on 16 vCPUs (AMD EPYC, Intel Xeon).", "r²SCAN optical spectrum in VASP, 4 runs (97 to 102 atoms): 345 to 592 s each on 16 vCPUs (AMD EPYC, Intel Xeon).", "r²SCAN response to a field in VASP (again, by damped steps, as the Born charges had missed their sum rule), 2 runs (97 to 102 atoms): 1,609 to 2,321 s each on 16 vCPUs (AMD EPYC).", "r²SCAN+rVV10 elastic constants in VASP, with no result: 656 s on 16 vCPUs (AMD EPYC)."]}